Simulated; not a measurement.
{"formula": "RbCuF3", "space_group": "I4/mcm", "property": "band gap", "method": {"name": "HSE06, without phonons or spin–orbit coupling", "program": "dft", "known_error": "In our tests on 44 magnetic insulators of 3d metals, HSE06 missed the measured gap, mostly an edge of absorption, by 0.7 eV on average, and was usually too wide."}, "notes": ["Whether the gap is direct is judged in the zone of the magnetic cell, which is twice as large as the crystal's primitive cell and folds its bands.", "Excitations within a partly filled d shell can absorb light far below this gap.", "The remaining notes are on the crystal's structure and ground state.", "r²SCAN can choose the wrong magnetic order, or give one to a crystal that really has none."], "structure": {"cell": {"a": 6.012, "c": 7.861}, "sites": [["Rb", "4a", 0, 0, 0.25], ["Cu", "4d", 0, 0.5, 0], ["F", "4b", 0, 0.5, 0.25], ["F", "8h", 0.2206, 0.7206, 0]], "relaxed_in": "r²SCAN", "starting_structure": "a calculated one from the Materials Project"}, "values": {"band_gap_eV": 4.63, "gap_type": "indirect, but nearly direct", "least_direct_gap_eV": 4.66, "sizes_of_the_largest_moments_within_atomic_spheres_μB": {"Cu": 0.81}}, "ground_state": {"method": "r²SCAN", "program": "dft", "energy_above_hull_meV_per_atom": 0, "band_gap_eV": 1.54, "magnetic_order": "antiferromagnetic"}, "run_times": {"this_property": ["HSE06 single point with band energies (20 atoms, 32 k-points, bands at 2 k-points, spin-polarised): 45 s on 16 vCPUs (AMD EPYC)."]}}